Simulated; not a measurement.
{"formula": "HgGeTe", "space_group": "P3m1", "property": "surface energy and work function", "of": {"face": "(1 0 -1 0)", "terminations": ["half a plane of Ge, with Te at 1.19 Å beneath it as cut", "half a plane of Ge, with Hg at 1.19 Å beneath it as cut"]}, "method": {"name": "r²SCAN+rVV10 on a slab", "program": "dft", "known_error": "In our r²SCAN tests, work functions were 0.2 eV too low on average and up to 0.7 (37 faces of 16 crystals), and five elements' mean surface energies within 21% of measurement; compounds' are untested."}, "notes": ["The surface stress is rough: in our test on one face of a metal, it went from 0.8 to 1.9 N/m with the mesh and the thickness.", "The cut leaves half of one plane on each side, and a face that ends in a whole plane can have very different values.", "The cut breaks 6.6 Ge–Te (2.82 Å), 6.6 Hg–Ge (2.95 Å) and 4.4 Hg–Te (3.28 Å) bonds per nm², for the two new faces together.", "The slab's two sides differ, so its energy and stress are their means, and any pair of numbers is in the order of the terminations.", "The slab is bare and stoichiometric. A learned potential (PET-OMat) chose its cut and starting positions, from which r²SCAN+rVV10 relaxed it, with its middle held. A reconstruction may have been missed, and no other thickness was tried.", "The values leave out spin–orbit coupling."], "structure": {"cell": {"a": 4.114, "c": 5.531}, "sites": [["Hg", "1a", 0, 0, 0], ["Ge", "1b", "1/3", "2/3", 0.316], ["Te", "1c", "2/3", "1/3", 0.5908]], "relaxed_in": "r²SCAN+rVV10", "starting_structure": "a calculated one from the Alexandria database", "slab": {"atoms": 24, "thickness_A": 14.3, "surface_cell": {"a": 5.53, "b": 8.23, "gamma": 90.0}}}, "values": {"mean_surface_energy_J_per_m2": 0.44, "work_function_eV": [4.73, 4.23], "mean_tensile_surface_stress_averaged_over_directions_N_per_m": 0.1, "outer_atoms_move_out_from_slab_middle_A": [{"Ge": -0.31}, {"Ge": -0.27}]}, "ground_state": {"method": "r²SCAN+rVV10", "program": "dft", "energy_above_hull_meV_per_atom": 131, "magnetic_order": "none"}, "notes_on_the_results": {"notes": ["Another cut of this face gives 0.46 J/m², as the mean of its two sides."]}, "run_times": {"this_property": ["The learned potential PET-OMat, first guess at the structure, which DFT may not use (3 atoms): 7 s on 4 vCPUs (Intel Xeon).", "The learned potential PET-OMat, screening and relaxations of candidate slabs, 3 runs (at most 112 atoms): from 31 s (1 face) to 2.2 min (13 faces) on 16 vCPUs, summing to 3.2 min.", "r²SCAN+rVV10 relaxation in a fixed cell (9 atoms, 81 k-points, cell with vacuum, 6 steps): 20 s on 4 vCPUs (AMD EPYC).", "r²SCAN+rVV10 relaxation in a fixed cell (18 atoms, 54 k-points, cell with vacuum, 7 steps): 57 s on 16 vCPUs (AMD EPYC).", "r²SCAN+rVV10 single point, 4 runs: from 18 s (3 atoms, 2,352 k-points) to 2.2 min (18 atoms, 112 k-points, cell with vacuum) on 4 vCPUs, summing to 4.3 min.", "r²SCAN+rVV10 single point (6 atoms, 1,344 k-points): 20 s on 16 vCPUs (AMD EPYC).", "r²SCAN+rVV10 relaxation in a fixed cell, 2 runs (cell with vacuum, 7 steps): 35 s (12 atoms, 63 k-points) and 2.1 min (24 atoms, 35 k-points) on 16 vCPUs (Intel Xeon).", "r²SCAN+rVV10 relaxation in a fixed cell (15 atoms, 81 k-points, cell with vacuum, 8 steps): 5 s on one H100 GPU.", "r²SCAN+rVV10 single point, 3 runs: from 18 s (6 atoms, 1,330 k-points) to 61 s (24 atoms, 70 k-points, cell with vacuum) on 16 vCPUs, summing to 1.7 min.", "r²SCAN+rVV10 single point, 2 runs: 2.8 min (3 atoms, 2,660 k-points) and 3.3 min (15 atoms, 112 k-points, cell with vacuum) on 4 vCPUs (Intel Xeon).", "Together these used 3.1 vCPU-hours and 5 s of an H100.", "These runs were for 5 cuts of its faces together."]}}